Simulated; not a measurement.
{"formula": "Y5Ge4", "space_group": "Cmce", "property": "electric field gradients and quadrupole couplings", "method": {"name": "r²SCAN", "program": "dft", "known_error": "In our tests on 74 crystals, 83 quadrupole couplings of various elements lay typically 10% from the measured ones, and within 25% four times in five, though small ones can be far off."}, "notes": ["The gradients are for atoms at rest. Vzz is the tensor's principal value of largest size. A coupling is the size of eQVzz/h, for the isotope's tabulated quadrupole moment Q (Stone, IAEA, INDC(NDS)-0833, 2021). A site's number counts its element's sites in the structure's order."], "caution": "Some of these results are doubtful; see the notes after them.", "values": {"sites": {"Y1": {"Vzz_1e21_V_per_m2": -0.83, "asymmetry": 0.34}, "Y2": {"Vzz_1e21_V_per_m2": 5.21, "asymmetry": 0.23}, "Ge1": {"Vzz_1e21_V_per_m2": 5.22, "asymmetry": 0.34, "Vzz_axis": "at 86° to its shortest bond (to Y)", "isotope": "73Ge", "quadrupole_coupling_size_MHz": 24.8, "highest_NQR_line_MHz": 4.09}, "Ge2": {"Vzz_1e21_V_per_m2": 10.9, "asymmetry": 0.06, "Vzz_axis": "towards a neighbouring Ge", "isotope": "73Ge", "quadrupole_coupling_size_MHz": 51.6, "highest_NQR_line_MHz": 8.6}}}, "structure": {"cell": {"a": 14.752, "b": 7.704, "c": 7.717}, "sites": [["Y", "4a", 0, 0, 0], ["Y", "16g", 0.139, 0.1712, 0.3335], ["Ge", "8d", 0.203, 0, 0], ["Ge", "8f", 0, 0.1269, 0.6278]], "relaxed_in": "r²SCAN", "starting_structure": "a measured one from the Crystallography Open Database"}, "ground_state": {"method": "r²SCAN", "program": "dft", "energy_above_hull_meV_per_atom": 10, "magnetic_order": "none"}, "notes_on_the_results": {"notes": ["By Löwdin's projections, Ge1's p orbital along the axis of Vzz holds 1.07 electrons, and the two across it 1.16 each on average; Ge2's p orbital along the axis of Vzz holds 0.92 electrons, and the two across it 1.17 each on average. These counts move charge from anions to cations, so they compare only between sites with like neighbours, and to about 0.03 electron. In our tests such counts followed large changes of a gradient, but not always those of about 10%.", "At Y1 and Y2, a coarser mesh of k-points may change the gradient by up to a quarter, or by 0.04 × 10²¹ V/m² where it is small.", "The remaining notes are on the crystal's structure and ground state.", "The crystal's relaxation moved far from the starting structure.", "The crystal's relaxation began in space group Pnma with 36 atoms in the primitive cell, and ended within 0.03 Å of the higher symmetry of space group Cmce."]}, "run_times": {"this_property": ["r²SCAN single point with electric field gradients, 2 runs (18 atoms): 11 s (200 k-points) and 25 s (560 k-points) on 16 vCPUs (AMD EPYC).", "r²SCAN single point (18 atoms, 200 k-points): 37 s on 16 vCPUs (Intel Xeon).", "Together these used 19 vCPU-minutes."]}}